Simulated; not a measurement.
{"subject": "Diffusion of one Co adatom on Ru(0001) with Zr in a quarter of its top layer", "series": ["Adatoms on Ru(0001) with Zr in a quarter of its top layer, in which the adatom changes", "Co adatoms on Ru(0001), with a solute in a quarter of its top layer, in which the solute changes"], "substrate": "The cell has Ru₆₀Zr₄ and one adatom, in 10.79 × 10.79 Å at 60°, and is 21.9 Å high. It was cut from the hcp crystal (a = 2.697 Å in r²SCAN+rVV10, and r²SCAN+rVV10's c/a of 1.577), with close-packed rows along x, and its lowest 32 atoms are held. The added element's arrangement is a chosen model, p(2×2), and wasn't compared with others, such as mixed, clustered or misfitted ones. The clean slab was relaxed in each semilocal method, also from one random shake, which found nothing lower by over 0.02 eV. No other reconstruction was tried, whatever the real face does.", "method": {"r²SCAN+rVV10": "Plane-wave PAW in the DFT code, with a cutoff of 510 eV (the middle of a smooth one), 3 × 3 k-points centred on Γ, Gaussian smearing of 0.15 eV extrapolated to zero, and a dipole correction. Spin is collinear, with a free moment. Each site and saddle is converged to 0.03 eV/Å on DFT's own forces, and each saddle's DFT curvature along its path is negative or nearly zero, unless a doubt says otherwise. Forces had an SCF tolerance of 1e-6 eV an atom, which is looser than the default. Each energy had the default, and the program's search for lower electronic states.", "PBEsol": "Converged in the same way at its own lattice constant (-0.2%), with a cutoff of 420 eV. Its points began at r²SCAN+rVV10's, and it had no search of its own for other sites or paths.", "RPBE": "Converged in the same way at its own lattice constant (+1.4%), with a cutoff of 420 eV. Its points began at r²SCAN+rVV10's, and it had no search of its own for other sites or paths.", "search": "The learned potential PET-OMat-S v1.0.0, corrected to this case's 19 r²SCAN+rVV10 points, proposed the structures. From 9 unlike places it found 2 sites and traced 1 path between sites, and 5 exchanges with one surface atom, of which DFT followed the lowest if it came within about 0.6 eV of the hops. Every energy here is DFT's, but which sites a saddle joins, and the stability of each point in other directions, rest on that corrected potential. An exchange that DFT didn't follow can still end far below the adatom's lowest site.", "left_out": "The energies have no zero-point or thermal part, and no spin–orbit coupling. The cell is neutral, and the surface has no defects but those named."}, "known_errors": ["No measurement on a strained, capped, alloyed or partly covered metal was compared. Against 87 measured barriers on flat faces, mostly of metals, r²SCAN+rVV10's median error is 26% (0.08 eV), more often too high than too low, which misses our mark of 20%. Between cases that share an adatom or a substrate and differ by over 0.1 eV, it has the right order in 169 of 186 pairs, with a mean error of 47% of the mean difference. The measurements have errors too, and those of different laboratories sometimes differ severalfold. On the 67 that all three have, the median errors are 25% in r²SCAN+rVV10, 26% in PBEsol and 19% in RPBE.", "Against 26 measured adsorption energies of metal atoms, nearly all on metals, r²SCAN+rVV10's median error is 26% (0.53 eV; always guessing the measured median gives 15%), and it binds too strongly in 21. That misses our mark of 10%.", "A harder search from other starts, begun on another potential, was made for 24 random cases of this sort. It changed none of 31 barriers by over 0.03 eV, and 2 more had a value in only one of the searches. Rearranged structures are only met by chance, and it met one over 0.1 eV below the usual search's lowest in 1 of those cases. In one its lowest site was 1.6 eV (20%) higher.", "In 15 random cases on flat metals, two more layers with a finer k-mesh and more vacuum changed barriers by a mean of 0.01 eV (2% of their mean size) and at most 0.03 eV, and adsorption energies by a mean of 0.04 eV (1% or less of their mean size) and at most 0.14 eV. In 1 case the larger cell gave no barrier. In one more the two cells' lowest sites were unlike structures, 2.8 eV apart.", "In 11 random cases on flat metals, a wider cell changed barriers by a mean of 0.01 eV (3% of their mean size) and at most 0.07 eV, and adsorption energies by a mean of 0.04 eV (1% of their mean size) and at most 0.11 eV. In one more the two cells' lowest sites were unlike structures, 1.1 eV apart."], "meanings": "An adsorption energy is from the clean slab and the free atom, and is negative where the atom binds. A barrier for hopping is the highest saddle on the lowest route that was found from the adatom's lowest site to a copy of it, less that site's energy. A structure counts as rearranged, and not as a site, if an atom of the slab has left its place, or if the adatom lies over 2 Å below where it would touch the slab from above (by covalent radii).", "energies_eV": {"barrier for hopping, in the easiest direction": {"r²SCAN+rVV10": 0.968, "PBEsol": 1.124, "RPBE": 0.96}, "adsorption energy": {"r²SCAN+rVV10": -4.499, "PBEsol": -5.236, "RPBE": -3.992}}, "agreement_between_methods": ["The barrier for hopping spans 0.164 eV among these 3 methods, or 16% of their mean size.", "The adsorption energy spans 1.244 eV among these 3 methods, or 27% of their mean size.", "They agree on the sign of each energy that more than one of them gives."], "rates_per_second": {"about": "At 25, 100, 250 and 400 °C, for crossing one copy of that saddle from the site that its barrier counts from, by transition-state theory with no tunnelling or recrossing. Every method takes r²SCAN+rVV10's prefactors, which treat the adatom alone, on a held slab, as a quantum harmonic oscillator. The prefactors haven't been checked against measurements, and an error of 0.1 eV in a barrier changes a rate 49-fold at 25 °C and 5.6-fold at 400 °C.", "hopping, in the easiest direction": {"prefactor": "5.8e12, 5.8e12, 5.7e12, 5.7e12 (from vibrations of 3.6, 3.6 and 6.1 THz at the site, and 2.2 and 6.4 THz across the saddle)", "r²SCAN+rVV10": "2.5e-4, 4.9e-1, 2.7e3, 3.2e5", "PBEsol": "5.8e-7, 3.8e-3, 8.5e1, 2.2e4", "RPBE": "3.4e-4, 6.2e-1, 3.2e3, 3.7e5", "fastest_over_slowest": "5.9e2, 1.6e2, 38, 17"}}, "routes_in_r²SCAN+rVV10": {"barrier for hopping, in the easiest direction": "Routes of this height span the whole plane. On the corrected potential one of them has 2 moves, of 3.1 and 3.1 Å, and advances by (2.7, -4.7) Å."}, "sites_and_saddles_in_r²SCAN+rVV10": {"lowest site": {"place": "an hcp hollow (above an atom of the second layer)", "nearest_neighbours_A": "3 Ru at 2.41", "height_over_the_clean_slab's_outermost_atom_A": 1.35, "most_displaced_atom_of_the_slab": "Ru, by 0.08 Å", "adatom's_Bader_charge_e": -0.01, "adatom's_Hirshfeld_moment_muB": 2.26, "cell's_moment_muB": 3.1, "change_in_the_work_function_eV": -0.16, "atoms_around_the_adatom_A": "Co 0.00 0.00 0.00; Ru 1.40 -0.81 -1.78; Ru 0.00 1.62 -1.78; Ru -1.40 -0.81 -1.78; Zr 2.68 1.55 -1.34; Zr 0.00 -3.10 -1.34; Zr -2.68 1.55 -1.34; Ru 0.00 0.00 -3.85"}, "saddle of the hop": {"energy_over_the_lowest_site_eV": 0.968, "place": "0.5 Å from the site atop an atom", "nearest_neighbours_A": "1 Ru at 2.26, 1 Zr at 2.82", "height_over_the_clean_slab's_outermost_atom_A": 1.66, "most_displaced_atom_of_the_slab": "Ru, by 0.09 Å", "adatom's_Bader_charge_e": -0.03, "adatom's_Hirshfeld_moment_muB": 2.09, "cell's_moment_muB": 2.22, "change_in_the_work_function_eV": -0.25, "adatom's_rough_share_of_the_motion_along_the_path": 0.97, "atoms_around_the_adatom_A": "Co 0.00 0.00 0.00; Ru -0.50 0.03 -2.21; Zr 2.26 0.02 -1.69; Ru 0.86 -2.28 -2.07; Ru 0.89 2.34 -2.08; Zr -3.15 0.02 -1.66; Ru -1.81 -2.32 -2.12; Ru -1.85 2.38 -2.11"}, "other site 1": {"energy_over_the_lowest_site_eV": 0.124, "place": "an fcc hollow (above no atom of the second layer)", "nearest_neighbours_A": "3 Ru at 2.45", "height_over_the_clean_slab's_outermost_atom_A": 1.42, "most_displaced_atom_of_the_slab": "Ru, by 0.08 Å", "adatom's_Bader_charge_e": 0.01, "adatom's_Hirshfeld_moment_muB": 2.23, "cell's_moment_muB": 2.89, "change_in_the_work_function_eV": -0.17, "atoms_around_the_adatom_A": "Co 0.00 0.00 0.00; Ru 0.00 -1.62 -1.84; Ru -1.41 0.81 -1.84; Ru 1.41 0.81 -1.84; Zr -2.67 -1.54 -1.42; Zr 2.67 -1.54 -1.42; Zr 0.00 3.08 -1.42"}}, "clean_surface": {"work_function_eV": {"r²SCAN+rVV10": 4.41, "PBEsol": 4.39, "RPBE": 4.13}, "top_layer's_d_band_centre_from_the_Fermi_level_eV": {"r²SCAN+rVV10": {"Ru": -1.38, "Zr": 1.25}}}, "free_atom": {"moment_muB": {"r²SCAN+rVV10": 3.0, "PBEsol": 3.0, "RPBE": 3.0}}, "run_times": ["r²SCAN+rVV10 relaxation of a bulk metal in the DFT code (2 atoms): 12 s on 8 vCPUs (AMD EPYC).", "r²SCAN+rVV10 relaxation of a clean slab (64 atoms): 550 s on 16 vCPUs (AMD EPYC).", "search for sites and paths on the learned potential PET-OMat-S v1.0.0 (65 atoms): 153 s on 8 vCPUs (Intel Xeon).", "r²SCAN+rVV10 single points that steer the search in the DFT code, 7 runs (65 atoms): 14 to 24 s each on one H100.", "search for sites and paths on the learned potential PET-OMat-S v1.0.0, corrected to the DFT points so far, 3 runs (65 atoms): 58 to 257 s each on 8 vCPUs (AMD EPYC, Intel Xeon).", "r²SCAN+rVV10 points that settle a minimum, and its search for lower states, in the DFT code, 2 runs (65 atoms): 43 to 48 s each on one H100.", "r²SCAN+rVV10 points that settle a saddle, and its search for lower states, in the DFT code (65 atoms): 56 s on one H100.", "r²SCAN+rVV10 single point of a clean slab, with the search for lower states, in the DFT code (64 atoms): 33 s on one H100.", "r²SCAN+rVV10 states of a free atom in the DFT code (1 atoms): 152 s on 8 vCPUs (AMD EPYC).", "r²SCAN+rVV10 single points for the adatom's vibrations in the DFT code, 2 runs (65 atoms): 42 to 55 s each on one H100.", "PBEsol relaxation of a bulk metal in the DFT code (2 atoms): 8 s on 8 vCPUs (AMD EPYC).", "PBEsol relaxation of a clean slab, 2 runs (64 atoms): 23 to 205 s each on 16 vCPUs (AMD EPYC).", "PBEsol single point of a clean slab, with the search for lower states, in the DFT code (64 atoms): 207 s on 16 vCPUs (AMD EPYC).", "PBEsol states of a free atom in the DFT code (1 atoms): 26 s on 8 vCPUs (AMD EPYC).", "PBEsol points that settle a minimum, and its search for lower states, in the DFT code, 2 runs (65 atoms): 29 to 31 s each on one H100.", "PBEsol points that settle a saddle, and its search for lower states, in the DFT code (65 atoms): 54 s on one H100.", "RPBE relaxation of a bulk metal in the DFT code (2 atoms): 8 s on 8 vCPUs (AMD EPYC).", "RPBE relaxation of a clean slab, 2 runs (64 atoms): 34 to 338 s each on 16 vCPUs (Intel Xeon).", "RPBE single point of a clean slab, with the search for lower states, in the DFT code (64 atoms): 342 s on 16 vCPUs (AMD EPYC).", "RPBE states of a free atom in the DFT code (1 atoms): 30 s on 8 vCPUs (AMD EPYC).", "RPBE points that settle a minimum, and its search for lower states, in the DFT code, 2 runs (65 atoms): 31 to 40 s each on one H100.", "RPBE points that settle a saddle, and its search for lower states, in the DFT code (65 atoms): 41 s on one H100."]}